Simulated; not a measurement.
{"formula": "MnSb2F12", "space_group": "P-1", "property": "magnetocrystalline anisotropy and orbital moments", "method": {"name": "r²SCAN with spin–orbit coupling, in the projected form, by second variation", "program": "dft", "known_error": "On insulators with first-row d³ or high-spin d⁵ ions in our tests, it missed the measured anisotropy by up to 0.35 meV per magnetic atom. On eight of those in the DFT code, second variation missed by up to 0.13 meV, which was half of that crystal's measured value, and gave the wrong sign for one with a tiny anisotropy. r²SCAN has no unique form for spins that can tilt. On 60 random magnets with small cells, in the DFT code but with older PAW data and coarser k-meshes, the spin–orbit part in its multicollinear form, which we trust less, differed from the projected form's by a median of 21%, and had the other sign for 6. In the projected form, second variation came within 10% of self-consistent runs for 56 of the 58 of those that had both."}, "notes": ["These values belong to the calculated collinear order, which may well not be the real one, and another order would have others.", "Spin–orbit coupling is added to the collinear state by second variation. In r²SCAN the spin moments within atomic spheres are Mn ±4.27 μB. This calculation leaves out the U, so its moments and gap differ from the ground state's. Without spin–orbit coupling, and on a rough k-mesh, the gap is about 2.8 eV.", "The anisotropy is for 0 K, and includes the dipolar energy.", "The remaining notes are on the crystal's structure and ground state.", "In our tests on five chlorides and bromides, the gap in r²SCAN with a U was up to 1.5 eV too narrow. We have tested no fluoride, whose gap may be several eV too narrow.", "r²SCAN+U+rVV10 can choose the wrong magnetic order, or give one to a crystal that really has none."], "structure": {"cell": {"a": 4.988, "b": 5.497, "c": 8.547, "alpha": 74.42, "beta": 89.86, "gamma": 63.13}, "sites": [["Mn", "1a", 0, 0, 0], ["Sb", "2i", 0.2569, 0.5153, 0.7292], ["F", "2i", 0.0337, 0.2583, 0.4536], ["F", "2i", -0.0037, 0.7292, 0.8657], ["F", "2i", 0.0652, 0.2728, 0.7939], ["F", "2i", 0.4473, 0.7431, 0.7125], ["F", "2i", 0.4737, 0.7334, 0.0646], ["F", "2i", 0.4651, 0.7369, 0.3706]], "relaxed_in": "r²SCAN+U+rVV10 (U = 1.7 eV on Mn)", "starting_structure": "a measured one from the Crystallography Open Database"}, "values": {"anisotropy_constant_MJ_per_m3": 0.014, "anisotropy_energy_meV_per_magnetic_atom": 0.017, "easy_axis": "[1 0.06 −0.14]", "hard_axis": "[−0.51 1 −0.05]", "direction_is_clear_of_the_known_error": false}, "ground_state": {"method": "r²SCAN+U+rVV10", "program": "dft", "energy_above_hull_meV_per_atom": 0, "magnetic_order": "antiferromagnetic"}, "notes_on_the_results": {"notes": ["In the calculated order, spins are parallel out to 4.99 Å, and opposed in all of the Mn–Mn pairs at 5.50 Å. The real crystal's pattern can be another.", "The easiest direction comes out as [1 0.06 −0.14]. Spins along [0.55 −0.38 1] cost 0.0169 meV per magnetic atom more, and along [−0.51 1 −0.05], the hardest, 0.0609. The barrier between the first two is K = 0.0136 MJ/m³. K is less than semilocal functionals usually miss by in an insulator, so which direction is easier isn't settled.", "In meV per magnetic atom, the energy along [0.55 −0.38 1] less that along [1 0.06 −0.14] is made of −0.0006 from spin–orbit coupling in second variation and +0.0175 from the dipolar fields between the atoms (without a sample's shape). Half the change in each element's spin–orbit energy is Mn +0.0004, Sb −0.0007, F −0.0002. That splits what two elements cause together equally between them, and would add up to the first part if second order were exact.", "Orbital moments projected on orthogonalised (Löwdin) atomic orbitals are all under 0.002 μB.", "The dipolar part is summed over the spin density of the run without spin–orbit coupling. It leaves out each atom's field on itself, taking an atom to be all the points that lie nearest to it. With touching spheres as the atoms, it would be +0.0169 meV per magnetic atom, in place of +0.0175.", "In its projected form, r²SCAN sees the spin density only along the direction that is being tested, so a tilt of the spins away from that direction has no exchange field.", "The finest k-mesh has 240 points, with a smearing of 0.05 eV. The directions are compared by their free energies at that smearing. The PAW data and the cutoff, of 627 eV, are the defaults of the DFT code.", "The remaining notes are on the crystal's structure and ground state.", "Its volume ends 7% smaller than in the measured structure from which it began. The calculation leaves out thermal and zero-point expansion."]}, "run_times": {"this_property": ["r²SCAN single point (30 atoms, 30 k-points, spin-polarised): 18 s on 8 vCPUs (Intel Xeon).", "NumPy and SciPy, dipolar sum over the spin density: 15 s on 8 vCPUs (Intel Xeon).", "r²SCAN single point with force-theorem magnetic anisotropy, continued from the converged state, 2 runs (30 atoms, 30 k-points, spin-polarised): 80 s and 5.1 min (240-point k-mesh for the non-self-consistent bands) on 8 vCPUs (Intel Xeon).", "Together these used 56 vCPU-minutes."]}}